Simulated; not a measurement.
{"formula": "YRh4P2", "space_group": "P4_2/mnm", "property": "optical response and colour of a metal", "method": {"name": "r²SCAN", "program": "dft", "known_error": "In our tests on 21 metals, its reflectance near 633 nm missed the measured one by 4 percentage points in the median, but by 19 to 28 in copper, TiN and AuAl₂, and in an earlier test by 38 in VN."}, "notes": ["The spectrum is that of independent particles, without local fields or spin–orbit coupling. The free electrons' damping isn't calculated, but taken as 0.1 eV. The transitions between bands are smeared by 0.1 eV, and their lifetimes, which would smooth peaks and dips, are left out.", "A reflectance is a flat surface's at normal incidence, and the colour is that of its mirror reflection in daylight. They and ε are means over polarisations. The film is free-standing and has that mean ε, and the sunlight is AM1.5G. The sphere is far smaller than the wavelength, and a value for a range is a mean over photon energy.", "The lowest plasmon is taken as the first energy at which ε₁ rises through zero with an ε₂ under 2, or under 5 if that zero is sharp. The strongest peak of energy loss can lie far higher. Over 8 eV ε₁ often grazes zero, so the plasmon can be many eV wide, and another zero could have counted. Its energy hasn't been tested against measurement."], "values": {"unscreened_plasma_energy_of_free_electrons_eV": 4.11, "least_unscreened_plasma_energy_over_polarisations_eV": 3.28, "polarisation_of_plasmon_and_onset": "along c", "lowest_plasmon_eV": 19.2, "interband_onset_eV": null, "reflectance_percent": {"450 nm": 57, "550 nm": 61, "633 nm": 63, "650 nm": 62}, "permittivity_at_633_nm": {"ε1": -5.7, "ε2": 28}, "interband_ε2": {"0.5 eV": 55, "0.75 eV": 38, "1 eV": 34, "1.25 eV": 34, "1.5 eV": 35, "2 eV": 27, "3 eV": 9.7, "5 eV": 8.2}, "plasmonic_quality_−ε1/ε2_at_633_nm": 0.2, "colour_CIELAB": {"L*": 83, "a*": 1, "b*": 4, "C*": 4}, "sunlight_absorbed_by_an_opaque_piece_percent": 38, "daylight_through_a_10_nm_film_percent": 21, "width_of_hyperbolic_range_eV": 0.0, "absorption_of_a_small_sphere_in_water_um2_per_um3": {"400 to 700 nm": 17, "700 to 1350 nm": 4.0}, "mean_interband_ε2_from_800_to_2500_nm": 37}, "structure": {"cell": {"a": 7.571, "c": 3.663}, "sites": [["Y", "2a", 0, 0, 0], ["Rh", "8i", 0.1776, 0.571, 0], ["P", "4f", 0.2676, 0.2676, 0]], "relaxed_in": "r²SCAN", "starting_structure": "a calculated one from the Alexandria database"}, "ground_state": {"method": "r²SCAN", "program": "dft", "energy_above_hull_meV_per_atom": 58, "magnetic_order": "none"}, "notes_on_the_results": {"notes": ["The free electrons' plasma energy is 4.11 eV (3.3 across c and 5.4 along c). The plasmon is given for light polarised along c, where the crystal conducts best. That polarisation's ε₁ first rises through zero at 3.56 eV, but with an ε₂ of 7.4 that is too damped to count as a plasmon. The lowest zero that is sharp, or has little loss, is the plasmon at 19.20 eV.", "For light polarised along c, the ε₂ of the transitions between bands is already over 1 at 0.3 eV, the lowest energy that is looked at, so no onset is given. A clear window, in which it stays under 1 just above the plasmon, is looked for only where the plasmon lies under 5 eV.", "The absorption of a small sphere of it in water has no strong, clear peak between 0.5 and 5 eV, but rises to 53 μm² per μm³ by 5 eV. The sphere's plasmon needs ε₁ near −3.5 and a small ε₂.", "From 0.79 eV to 1.75 eV, ε₁ is negative for one polarisation and positive for another, and that is the widest of several such stretches. But to count as hyperbolic it has to be larger in size than ε₂ in both, and no such range is 0.05 eV wide. Within that stretch it comes nearest at 0.96 eV, where ε is 8.3 + 37i across c and −18 + 33i along c."]}, "run_times": {"this_property": ["r²SCAN single point with independent-particle optics (14 atoms, 256 k-points, 206 bands, k·p interpolation between the k-points): 3.5 min on 4 vCPUs (Intel Xeon)."]}}